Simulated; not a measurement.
{"formula": "BiAsN", "space_group": "C2/m", "property": "Bader charges", "method": {"name": "r²SCAN+rVV10, with Bader's analysis of the density", "program": "our DFT code", "known_error": "In our tests on over 100 crystals, our DFT code's and VASP's mean charges of an element differed by 0.01 e in the median, and by about 0.3 e at most, in perchlorates, where our DFT code's match a calculation with all the electrons."}, "notes": ["A Bader charge is not an oxidation state: in a salt it's usually smaller, and in an alloy it also counts how the atoms share the space.", "Our own script averages the atoms' charges, and gives any maximum of the density on a bond between two like atoms of a non-metal or metalloid to those atoms.", "The values leave out spin–orbit coupling.", "The remaining notes are on the crystal's structure and ground state.", "The ground state's two gaps alone don't show whether spin–orbit coupling has inverted the bands.", "Without spin–orbit coupling, the gap in r²SCAN+rVV10 of a compound of Pb, Bi or Po can be far wider than the real one, as it is in PbTe and Bi₂Te₃."], "caution": "The crystal's structure or ground state is in some doubt; see the notes after the results.", "structure": {"cell": {"a": 5.995, "b": 6.018, "c": 9.43, "beta": 96.55}, "sites": [["Bi", "4i", 0.2275, 0, 0.3691], ["As", "4i", 0.2785, 0, 0.6608], ["N", "4i", 0.0903, 0, 0.0177]], "relaxed_in": "r²SCAN+rVV10", "starting_structure": "a calculated one from the Alexandria database"}, "values": {"mean_charges_e": {"Bi": 0.66, "As": -0.64, "N": -0.03}, "mean_basin_volumes_Å3": {"Bi": 28.7, "As": 32.2, "N": 19.2}}, "ground_state": {"method": "r²SCAN+rVV10", "program": "our DFT code", "energy_above_hull_meV_per_atom": 137, "magnetic_order": "none"}, "notes_on_the_results": {"notes": ["The basins leave out 5% of the cell, where the density is under 0.001 electrons per bohr³.", "The remaining notes are on the crystal's structure and ground state.", "Started from a learned potential's guess instead, DFT relaxes the crystal into another form, with space group C2/m and 27.15 Å³ per atom, which is 12 meV per atom lower, and which the energy above the hull doesn't count."]}, "run_times": {"this_property": ["Our DFT code, r²SCAN+rVV10 single point with Bader charges (6 atoms, 240 k-points): 19 s on 4 vCPUs (AMD EPYC)."]}}